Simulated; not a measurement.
{"formula": "MnVS4", "space_group": "P2/m", "property": "orbital make-up of the electronic states", "method": {"name": "r²SCAN+rVV10, with Löwdin's projections of the states", "program": "our DFT code", "known_error": "In our tests on 61 crystals, our DFT code and VASP agreed within 0.05 eV on a centre and 1 point on a share nine times in ten, but another choice of orbitals often changes a share by 10 to 60% of itself, and typically moves a centre by 0.1 eV, or by 0.3 for an early metal's d and 0.7 for a metal's p."}, "notes": ["Our DFT code projects the states on free atoms' orbitals, made orthogonal by Löwdin's method, and our own script averages over energy, so counts and shares are approximate.", "A shell's centre is the mean energy of the middle 80% of its filled states, over all its element's atoms, and its marks are the means around their 10% and 90% points. Its count includes its share of the bonds, so a formally empty shell has one too.", "Energies are from the Fermi level, and states are counted down to −12 eV, or −17 for V 3d and S 3p. A shell may have gaps between its marks, so its centre is a mean and needn't be a level. Weight in a distant band can pull a mark far out, and the centre too.", "Densities of states are of both spins, and are converged to about 5%, except beside narrow peaks and in dips. Those at the Fermi level are averaged over about 0.1 eV, so beside a steep edge they take in its tail.", "The rest of the states lies in shells that aren't named, such as most elements' outer s, or in no orbital, as between the atoms. Most metals' empty p shells aren't projected on, so their neighbours' counts and shares take in part of that weight.", "The remaining notes are on the crystal's structure and ground state.", "Without a U, r²SCAN+rVV10 can turn an insulating sulfide or selenide with moments into a metal, as r²SCAN did GaV₄S₈ in our tests, though most such metals had no gap in HSE06 either.", "r²SCAN+rVV10 can give a metal moments that are too large, or that the real one lacks, and can choose the wrong order."], "caution": "The crystal's structure or ground state is in some doubt; see the notes after the results.", "structure": {"cell": {"a": 5.841, "b": 3.302, "c": 5.586, "beta": 89.76}, "sites": [["Mn", "1a", 0, 0, 0], ["V", "1e", 0.5, 0.5, 0], ["S", "2m", 0.3303, 0, 0.7558], ["S", "2n", 0.164, 0.5, 0.2398]], "relaxed_in": "r²SCAN+rVV10", "starting_structure": "a calculated one from the Alexandria database"}, "values": {"filled_shells": {"Mn 3d": {"electrons_per_atom": 5.3, "centre_eV": -3.59, "lower_mark_eV": -5.2, "upper_mark_eV": -1.8}, "V 3d": {"electrons_per_atom": 3.7, "centre_eV": -2.58, "lower_mark_eV": -6.6, "upper_mark_eV": -0.3}, "S 3p": {"electrons_per_atom": 4.5, "centre_eV": -3.23, "lower_mark_eV": -5.3, "upper_mark_eV": -1.2}}, "states_at_the_fermi_level_per_eV_per_atom": 0.25, "mean_states_per_eV_per_atom_in_ranges_from_the_fermi_level": {"−1.5 to 0 eV": 0.47, "−0.3 to 0 eV": 0.4, "0 to 0.3 eV": 0.26, "0 to 1.5 eV": 0.55}, "shares_at_the_fermi_level_percent": {"V 3d": 51, "S 3p": 41, "Mn 3d": 4, "the rest": 3}, "states_at_the_fermi_level_per_eV_per_atom_of_its_element": {"Mn 3d": 0.065, "V 3d": 0.77, "S 3p": 0.15}}, "ground_state": {"method": "r²SCAN+rVV10", "program": "our DFT code", "energy_above_hull_meV_per_atom": 32, "magnetic_order": "ferromagnetic", "kind_of_order_is_decided_in_this_method": false}, "notes_on_the_results": {"notes": ["Within 1.5 eV of the Fermi level the density of states, per eV and atom and averaged over about 0.1 eV, is highest (0.80) at +1.25 eV. Within 1.5 eV of the Fermi level it is lowest (0.23) at +0.10 eV.", "The remaining notes are on the crystal's structure and ground state.", "The crystal's relaxation moved far from the starting structure.", "The magnetic order is undecided, since the lowest states are too close to rank with confidence."]}, "run_times": {"this_property": ["Our DFT code, r²SCAN+rVV10 single point with density of states (6 atoms, 462 k-points, 2,640-point k-mesh for the density of states, spin-polarised): 56 s on 16 vCPUs (Intel Xeon)."]}}